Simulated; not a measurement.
{"formula": "Y6Co2Zn", "space_group": "Immm", "property": "altermagnetism and spin splitting", "method": {"name": "r²SCAN", "program": "dft", "known_error": "Its classing of a given order agreed with a second analysis for all 137 antiferromagnets in our tests, so it is as sure as the calculated order and structure."}, "notes": ["The remaining notes are on the crystal's structure and ground state.", "r²SCAN puts the magnetic metals Cr, Fe and Co too low in energy beside many of their compounds, so one that has been made can seem unstable, most of all where that element is among its competing phases.", "r²SCAN can give a metal moments that are too large, or that the real one lacks, and can choose the wrong order."], "caution": "The crystal's structure or ground state is in some doubt; see the notes after the results.", "structure": {"cell": {"a": 9.391, "b": 9.601, "c": 9.925}, "sites": [["Y", "8l", 0, 0.2986, 0.2279], ["Y", "8m", 0.2019, 0, 0.1802], ["Y", "8n", 0.285, 0.3177, 0], ["Co", "4g", 0, 0.1184, 0], ["Co", "4i", 0, 0, 0.3911], ["Zn", "2b", 0, 0.5, 0.5], ["Zn", "2d", 0.5, 0, 0.5]], "relaxed_in": "r²SCAN", "starting_structure": "a calculated one from the Open Quantum Materials Database"}, "values": {"is_altermagnet": false, "largest_spin_moment_within_a_sphere_μB": 1.21}, "ground_state": {"method": "r²SCAN", "program": "dft", "energy_above_hull_meV_per_atom": 20, "magnetic_order": "antiferromagnetic", "kind_of_order_is_decided_in_this_method": false}, "notes_on_the_results": {"notes": ["In the calculated order, spins are parallel out to 4.04 Å, and opposed in all of the Co1–Co2 pairs at 6.05 Å and in none at 6.15 Å. An element's sites are numbered as they come in the structure. The real crystal's pattern can be another.", "It isn't an altermagnet, since a translation takes one spin's atoms to the other's, which makes the two spins' bands the same at every k-point. None of the orders that were searched is one.", "The remaining notes are on the crystal's structure and ground state.", "The magnetic order is undecided, since the lowest states are too close to rank with confidence."]}}